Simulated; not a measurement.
{"material": "amorphous In₆₄Zn₂₁Ga₉Sn₆ oxide", "family": "amorphous oxide semiconductors", "design": {"base": "In", "second": "Ga", "second_percent": 9, "third": "Sn", "third_percent": 6, "fourth": "Zn", "fourth_percent": 21}, "nominal_atomic_percent": {"Ga": 3.71, "In": 26.39, "O": 58.76, "Sn": 2.47, "Zn": 8.66}, "method": "One cell of this glass, which learned potentials quenched from the melt and DFT then relaxed. One cell's values scatter about the glass's. Springs kept the hot anions from pairing. So fast a quench leaves more disorder than a real glass has, and the composition may really crystallise or unmix. VASP then calculated the cells in r²SCAN+rVV10 at one k-point, without spin. A cell counts as relaxed if no force is over 0.15 eV/Å. A learned potential proposes how the ions follow a strain or a field, and directions in which it slides are pinned. That can leave one cell's modulus a fifth too high. The moduli are Voigt's averages, an upper bound. Neighbours are counted within 1.32 times the cation's usual distance to its three nearest anions, and their means are over the cations. The mean bond length averages each kind of bond's median. The formation energy is from the elements' crystals and molecules, whose runs had their own cutoff and k-meshes, with no correction. The electrons' responses are plain r²SCAN's. ε∞ is from our DFT code, by perturbation theory on a 3×3×3 mesh, with the cells as VASP had relaxed them. The ions' part of κ is VASP's, with Born charges from a finite field at one k-point. The spectrum is VASP's, of independent electrons on a 3×3×3 mesh, with the empty bands raised by HSE06's shift. Tauc's line is fitted where α is 30,000 to 200,000 per cm, and no gap is given where it ends well below the cells' lowest transitions. The index is at 633 nm, from our DFT code's ε∞, with that spectrum's dispersion.", "check_against_measurements": {"summary": "Against measurements on dense films and bulk glasses of oxides and oxynitrides, this method's mean error, and its root-mean-square error in a change, were: density 1% low and 5% (45 cases); Young's modulus 18% low and 21% (29 cases); index 1% high and 3% (34 cases); dielectric constant κ 3% low and 37% (76 cases); Tauc gap 13% low and 23% (31 cases, and 1 with no value). Over amorphous materials of all sorts, they were 1% high and 2% for 50 bond lengths, and 1% high and 13% for 53 coordination numbers. No formation energy or thermal conductivity was compared. Those cases had ε∞ from VASP's finite field at one k-point, so the index and κ with our DFT code's ε∞ haven't been compared with measurements.", "properties": {"density": {"bar": "met", "least_change_taken_as_resolved": "12%"}, "Young's modulus": {"bar": "missed, with an error in a change of 21% (23% among films), against a bar of 11% and 64% for predicting no change", "least_change_taken_as_resolved": "26%"}, "refractive index": {"bar": "missed, with an error in a change of 4.1% among films, against a bar of 3.5% and 19% for predicting no change", "least_change_taken_as_resolved": "7%"}, "dielectric constant κ": {"bar": "missed, with an error in a change of 37% (45% among films), against a bar of 15% and 90% for predicting no change", "least_change_taken_as_resolved": "57%"}, "mean bond length": {"bar": "missed, with an error in a change of 2.7% among films, against a bar of 2% and 22% for predicting no change", "least_change_taken_as_resolved": "4%"}, "mean coordination number": {"bar": "missed, with an error in a change of 13% (15% among films), against a bar of 10% and 69% for predicting no change", "least_change_taken_as_resolved": "17%"}}}, "atoms_in_the_cell": {"Ga": 4, "In": 26, "O": 58, "Sn": 2, "Zn": 9}, "density_g_per_cm3": 6.446, "youngs_modulus_gpa": 109.603, "mean_coordination": 5.317, "mean_bond_length_angstrom": 2.105, "formation_energy_ev_per_atom": -1.762, "static_dielectric_constant": 14.491, "refractive_index": 2.154, "bulk_modulus_gpa": 109.879, "shear_modulus_gpa": 41.088, "electronic_dielectric_constant": 4.347, "hse06_gap_between_levels_at_gamma_ev": 2.128, "failures": [], "structure_from_the_learned_potential": {"cubic_cell_side_angstrom": 10.908, "positions_angstrom": {"Ga": [[5.004, 8.136, 6.798], [8.051, 8.558, 8.239], [4.925, 3.663, 5.522], [6.129, 2.824, 10.3]], "In": [[10.744, 5.536, 1.679], [8.988, 10.514, 3.089], [2.963, 0.076, 3.573], [10.107, 8.383, 10.737], [8.77, 2.282, 1.287], [8.835, 3.389, 7.568], [9.999, 0.137, 8.895], [1.234, 3.024, 7.031], [3.684, 1.605, 0.804], [3.723, 6.678, 4.232], [3.77, 8.84, 1.214], [7.123, 0.382, 6.458], [0.4, 3.183, 10.209], [5.708, 4.828, 8.161], [0.905, 0.052, 0.906], [2.086, 6.07, 10.419], [6.038, 4.362, 2.576], [5.989, 9.027, 3.948], [7.513, 6.072, 5.415], [8.311, 5.119, 10.359], [0.546, 8.327, 3.0], [0.196, 5.796, 4.794], [9.211, 3.009, 4.524], [10.734, 6.257, 7.81], [5.394, 7.464, 9.808], [1.787, 8.724, 7.203]], "O": [[10.299, 9.641, 1.642], [2.705, 1.635, 7.653], [0.223, 7.517, 6.162], [5.222, 9.857, 5.853], [0.315, 10.195, 7.219], [8.22, 7.742, 6.45], [3.786, 7.043, 0.118], [0.618, 9.999, 9.924], [5.623, 0.895, 7.793], [3.899, 4.102, 6.988], [7.478, 0.685, 1.733], [4.519, 4.722, 4.049], [2.451, 10.755, 5.482], [7.565, 8.947, 2.501], [1.731, 4.252, 8.881], [1.985, 1.434, 2.304], [8.448, 1.961, 6.164], [4.915, 1.803, 5.108], [2.095, 9.518, 2.443], [10.546, 2.176, 8.275], [7.324, 2.912, 3.502], [1.414, 4.521, 0.699], [0.462, 2.193, 5.238], [8.595, 10.22, 7.429], [4.578, 6.649, 8.018], [3.232, 7.649, 6.09], [0.775, 7.294, 0.768], [8.467, 9.705, 10.063], [7.29, 5.801, 3.334], [7.329, 3.393, 9.008], [1.194, 5.013, 6.429], [5.431, 1.185, 10.564], [6.525, 4.388, 6.279], [9.777, 4.768, 8.837], [4.625, 7.897, 2.84], [9.846, 1.601, 2.995], [3.028, 10.552, 0.264], [1.748, 6.625, 3.594], [4.866, 10.683, 2.865], [3.441, 9.914, 8.098], [10.444, 9.822, 4.451], [9.272, 4.783, 5.81], [7.037, 3.747, 0.759], [5.739, 7.299, 5.267], [5.55, 9.247, 10.906], [9.707, 3.976, 0.581], [8.988, 6.681, 0.687], [7.26, 10.887, 4.394], [6.914, 6.185, 9.319], [9.973, 6.889, 3.311], [4.719, 3.921, 9.823], [10.253, 1.35, 0.017], [10.725, 4.199, 3.39], [4.892, 2.55, 2.208], [9.607, 7.707, 8.816], [6.168, 8.814, 8.251], [2.167, 1.878, 10.297], [1.677, 7.029, 8.562]], "Sn": [[6.123, 1.309, 3.263], [4.008, 0.446, 6.652]], "Zn": [[0.792, 2.562, 3.251], [9.761, 8.927, 6.087], [2.298, 0.072, 9.301], [5.375, 10.521, 9.323], [0.444, 0.312, 5.6], [2.849, 5.84, 7.287], [8.216, 7.152, 2.384], [7.239, 9.928, 0.668], [3.283, 3.038, 8.951]]}}, "structure_relaxed_by_dft": {"cubic_cell_side_angstrom": 10.893, "positions_angstrom": {"Ga": [[4.988, 8.127, 6.785], [8.04, 8.547, 8.232], [4.928, 3.649, 5.511], [6.119, 2.817, 10.291]], "In": [[10.747, 5.527, 1.684], [8.973, 10.499, 3.084], [2.969, 0.085, 3.577], [10.107, 8.373, 10.723], [8.757, 2.284, 1.286], [8.825, 3.386, 7.555], [9.99, 0.139, 8.877], [1.231, 3.016, 7.016], [3.671, 1.607, 0.806], [3.711, 6.661, 4.225], [3.746, 8.827, 1.211], [7.11, 0.384, 6.444], [0.4, 3.183, 10.195], [5.696, 4.815, 8.152], [0.894, 0.062, 0.913], [2.095, 6.044, 10.402], [6.022, 4.357, 2.563], [5.975, 9.012, 3.932], [7.507, 6.066, 5.395], [8.307, 5.119, 10.351], [0.548, 8.316, 3.003], [0.188, 5.785, 4.789], [9.196, 3.008, 4.51], [10.719, 6.249, 7.795], [5.385, 7.457, 9.79], [1.78, 8.711, 7.187]], "O": [[10.287, 9.622, 1.645], [2.694, 1.625, 7.646], [0.222, 7.511, 6.144], [5.209, 9.849, 5.831], [0.319, 10.186, 7.216], [8.211, 7.727, 6.441], [3.781, 7.031, 0.112], [0.615, 9.981, 9.917], [5.613, 0.908, 7.781], [3.901, 4.078, 6.988], [7.463, 0.692, 1.725], [4.511, 4.713, 4.041], [2.441, 10.733, 5.479], [7.552, 8.938, 2.5], [1.74, 4.264, 8.871], [1.991, 1.438, 2.309], [8.428, 1.965, 6.147], [4.903, 1.788, 5.091], [2.095, 9.509, 2.466], [10.531, 2.175, 8.263], [7.305, 2.913, 3.505], [1.433, 4.498, 0.72], [0.465, 2.195, 5.225], [8.585, 10.213, 7.413], [4.569, 6.633, 8.005], [3.219, 7.648, 6.072], [0.794, 7.279, 0.767], [8.455, 9.694, 10.043], [7.281, 5.786, 3.322], [7.316, 3.385, 8.986], [1.202, 4.996, 6.411], [5.414, 1.176, 10.551], [6.524, 4.386, 6.268], [9.77, 4.756, 8.83], [4.603, 7.885, 2.834], [9.834, 1.591, 2.986], [3.014, 10.544, 0.273], [1.741, 6.604, 3.587], [4.86, 10.664, 2.846], [3.447, 9.887, 8.087], [10.433, 9.813, 4.443], [9.265, 4.784, 5.811], [7.033, 3.757, 0.758], [5.734, 7.285, 5.255], [5.534, 9.228, 0.008], [9.702, 3.973, 0.587], [8.991, 6.677, 0.681], [7.256, 10.874, 4.386], [6.905, 6.175, 9.307], [9.957, 6.881, 3.313], [4.703, 3.926, 9.828], [10.227, 1.347, 0.012], [10.698, 4.19, 3.383], [4.883, 2.549, 2.201], [9.591, 7.679, 8.815], [6.154, 8.806, 8.237], [2.156, 1.884, 10.285], [1.672, 7.028, 8.552]], "Sn": [[6.115, 1.304, 3.253], [3.998, 0.44, 6.648]], "Zn": [[0.796, 2.562, 3.241], [9.738, 8.926, 6.074], [2.291, 0.071, 9.287], [5.374, 10.501, 9.312], [0.437, 0.315, 5.59], [2.841, 5.82, 7.286], [8.209, 7.144, 2.378], [7.224, 9.916, 0.66], [3.285, 3.026, 8.94]]}}, "run_times": ["r²SCAN response to a field in our DFT code, 4 runs (97 to 102 atoms): 29 to 30 s each on one H100."]}